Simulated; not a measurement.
{"formula": "Ca4Ir6O19", "space_group": "I23", "property": "altermagnetism and spin splitting", "method": {"name": "r²SCAN", "program": "dft", "known_error": "Its classing of a given order agreed with a second analysis for all 137 antiferromagnets in our tests, so it is as sure as the calculated order and structure."}, "notes": ["These values belong to the calculated collinear order, which may well not be the real one, and another order would have others.", "The values leave out spin–orbit coupling.", "The remaining notes are on the crystal's structure and ground state.", "Without a U, r²SCAN can turn an insulating oxide or halide with moments into a metal.", "The magnetic orders were compared without spin–orbit coupling, which is strong on Ir, and can change which is lowest.", "r²SCAN can give a metal moments that are too large, or that the real one lacks, and can choose the wrong order."], "caution": "The crystal's structure or ground state is in some doubt; see the notes after the results.", "structure": {"cell": {"a": 9.075}, "sites": [["Ca", "8c", 0.1429, 0.1429, 0.1429], ["Ir", "12e", 0.1645, 0.5, 0], ["O", "2a", 0, 0, 0], ["O", "12d", 0.3574, 0, 0], ["O", "24f", 0.0052, 0.2862, 0.3263]], "relaxed_in": "r²SCAN", "starting_structure": "a calculated one from the Alexandria database"}, "values": {"is_altermagnet": false, "largest_spin_moment_within_a_sphere_μB": 0.64}, "ground_state": {"method": "r²SCAN", "program": "dft", "energy_above_hull_meV_per_atom": 36, "magnetic_order": "antiferromagnetic"}, "notes_on_the_results": {"notes": ["In the calculated order, spins are parallel out to 2.99 Å, and opposed in all of the Ir–Ir pairs at 3.39 Å. The real crystal's pattern can be another.", "It isn't an altermagnet, since a translation takes one spin's atoms to the other's, which makes the two spins' bands the same at every k-point. None of the orders that were searched is one.", "The remaining notes are on the crystal's structure and ground state.", "Spin–orbit coupling takes the ground state's density of states at the Fermi level from 0.19 to 0.33 per eV per atom.", "By the formula's charges, its Ir has four 5d electrons, and in an octahedron spin–orbit coupling usually leaves such an ion with no moment (J = 0). So the real crystal may well have no moments on Ir, and no order of them. In our tests K₂OsBr₆ and Ba₂YIrO₆ kept their moments even with the coupling, though both are really non-magnetic (Warzanowski et al., doi:10.1103/PhysRevB.108.125120, 2023; and Hammerath et al., arXiv:1707.06027, 2017).", "Spin–orbit coupling takes the ground state's largest spin moment from 0.63 to 0.40 μB."]}}